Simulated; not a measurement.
{"formula": "Ag2CdSnSe4", "space_group": "I-42m", "property": "band gap under pressure", "method": {"name": "r²SCAN+rVV10, from cells of slightly less and more volume with the shape and atoms relaxed, at 0 K", "program": "dft", "known_error": "In our tests of r²SCAN on nine mostly stiff crystals without moments, the gap's dE/d ln V was on average 1.0 eV from the measured one and its dE/dP 7 meV per GPa, though a soft crystal's error per GPa can be many times that."}, "notes": ["The remaining notes are on the crystal's structure and ground state.", "The ground state's two gaps alone don't show whether spin–orbit coupling has inverted the bands.", "r²SCAN+rVV10 puts Cu's and Ag's filled d levels too high, so such a compound's gap is typically 0.6 to 1.1 eV too narrow, and can close."], "caution": "Some of these results are doubtful; see the notes after them.", "values": {"gap_slope_with_pressure_meV_per_GPa": 19.6, "gap_slope_with_log_volume_eV": -1.05, "least_direct_gap_slope_with_log_volume_eV": -1.05, "hydrostatic_bulk_modulus_GPa": 53.5}, "structure": {"cell": {"a": 5.971, "c": 12.358}, "sites": [["Ag", "4d", 0, 0.5, 0.25], ["Cd", "2a", 0, 0, 0], ["Sn", "2b", 0, 0, 0.5], ["Se", "8i", 0.2422, 0.2422, 0.3759]], "relaxed_in": "r²SCAN+rVV10", "starting_structure": "a calculated one from the Open Quantum Materials Database"}, "ground_state": {"method": "r²SCAN+rVV10", "program": "dft", "energy_above_hull_meV_per_atom": 14, "band_gap_eV": 0.14, "band_gap_with_spin_orbit_eV": 0.08, "magnetic_order": "none"}, "notes_on_the_results": {"notes": ["With 1% less and more volume (steps of 0.01 in ln V), and the shape and atoms relaxed, the pressure changes by +0.55 and −0.52 GPa, which is a bulk modulus of 53.5 GPa. Each 1% of volume changes a by 0.35% and c by 0.30%.", "The r²SCAN+rVV10 gap changes by +12 meV when squeezed and by −9 meV when stretched, so dE/d ln V is −1.05 eV and dE/dP is 19.6 meV per GPa.", "The gap stays direct, so the least direct gap has nearly the same slope.", "Spin–orbit coupling may invert the bands, and these values, which leave it out, could then be far off.", "The remaining notes are on the crystal's structure and ground state.", "Learned potentials relaxed some other structures of this formula and put them higher, and DFT didn't calculate them, so one may still be lower."]}, "run_times": {"this_property": ["r²SCAN+rVV10 relaxation in a fixed cell, 5 runs (8 atoms, 200 k-points): from 15 s (2 steps) to 50 s (3 steps) on 16 vCPUs, summing to 2.6 min.", "r²SCAN+rVV10 single point with band energies, 2 runs (8 atoms, 147 k-points, bands at 70 k-points): 21 s each on 4 vCPUs (AMD EPYC).", "r²SCAN+rVV10 single point with band energies (8 atoms, 147 k-points, bands at 70 k-points): 16 s on 16 vCPUs (Intel Xeon).", "Together these used 49 vCPU-minutes."]}}